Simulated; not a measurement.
{"formula": "La4MgZn3", "space_group": "Pmmm", "property": "phonon-limited electrical resistivity", "method": {"name": "An attempt at harmonic phonons and their coupling to the electrons by linear response in r²SCAN, without spin–orbit coupling", "program": "dft", "known_error": "In our tests, several metals that have been made had an imaginary phonon in PBEsol, and of the 48 that didn't, three had one in r²SCAN."}, "values": {"resistivity_300K_microohm_cm": null}, "structure": {"cell": {"a": 3.807, "b": 5.379, "c": 10.752}, "sites": [["La", "1a", 0, 0, 0], ["La", "1c", 0, 0, 0.5], ["La", "2r", 0, 0.5, 0.262], ["Mg", "1f", 0.5, 0.5, 0], ["Zn", "1h", 0.5, 0.5, 0.5], ["Zn", "2s", 0.5, 0, 0.2423]], "relaxed_in": "r²SCAN", "starting_structure": "a calculated one from the Alexandria database"}, "ground_state": {"method": "r²SCAN", "program": "dft", "energy_above_hull_meV_per_atom": 16, "magnetic_order": "none"}, "notes_on_the_results": {"notes": ["No value is given. In r²SCAN it has an imaginary harmonic phonon, of 2.2i meV at q = (0.5, 0.5, 0) in the reciprocal axes of the cell that is given, but the energy's curvature along that mode is only −0.091 eV/Å². That is small enough to be an error of the meshes or the functional. In that phonon, Zn has 51% of the atoms' mean square displacement, La 27% and Mg 22%. That displacement is 39% along c, 34% along b and 27% along a. Of the mean square motion between Zn and its nearest neighbours (La), 6% is along the bonds and the rest across them. There were 2 runs, in which the phonons' mesh, the k-points and the Fermi surface's mesh stood for supercells of the following widths. At 13, 40 and 105 Å, a calculated phonon was imaginary, at 2.2i meV. At 13, 53 and 105 Å, the same happened."]}, "run_times": {"this_property": ["r²SCAN single point, 2 runs (8 atoms): 9 s (48 k-points) and 34 s (420 k-points) on 4 vCPUs (Intel Xeon).", "r²SCAN relaxation (8 atoms, 180 k-points, 2 steps): 9 s on 16 vCPUs (Intel Xeon).", "r²SCAN DFPT electron–phonon coupling with its ground state, Boltzmann resistivity and Eliashberg equations, completed despite an imaginary phonon, 2 runs (8 atoms, 8-point q-mesh, 4,096-point fine k- and q-mesh): 57 min (512 k-points) and 58 min (216 k-points) on 60 vCPUs (Intel Xeon).", "Together these used 115 vCPU-hours."]}}